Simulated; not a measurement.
{"material": "amorphous Si₄₄Ta₃₂Zr₂₄ oxide", "nominal_atomic_percent": {"O": 68.35, "Si": 13.92, "Ta": 10.13, "Zr": 7.59}, "how_its_cells_were_made": "The learned potential PET-MAD-S 1.6 cooled 6 melts of about 99 atoms (starting temperature 4100 to 4500 K) at 91 to 99 K/ps, with its pressure corrected to DFT's, to 45% of their starting temperature, and then to 300 K in a few ps. VASP, in r²SCAN+rVV10 without spin, then relaxed each glass's atoms and volume at 0 K. Springs kept the hot anions from pairing. So fast a quench leaves more disorder than a real glass has, and the composition may really crystallise or unmix.", "cells": 6, "density": {"method": "The volume that VASP's r²SCAN+rVV10 gave after the learned potential's quench.", "known_error": "It was 4% from the measured density (root mean square) in 45 oxide glasses and dense films.", "g_per_cm3": 4.69}, "thermal_conductivity": {"method": "Calculated by the harmonic theory of Allen and Feldman, in r²SCAN+rVV10 without spin, by our plane-wave PAW DFT code. That relaxed each cell's atoms again at its volume, to 0.003 eV/Å, and found its force constants by perturbation theory, at 500 eV and Γ. They were interpolated to 4×4×4 wavevectors, with the long-ranged forces of the Born charges. A mode's diffusivity sums its couplings to the others by the heat flux, and we gave that sum's delta function a Gaussian's standard deviation of 1.2 to 1.3 meV, which is four spacings of the lower half of the modes. The modes have Bose–Einstein statistics, and the structure is frozen at every temperature. Anharmonicity, the long free paths of sound waves, any electrons' heat and a film's interfaces are left out.", "known_error": "It usually reads low, and it failed its check on films. For about 55 bulk oxide glasses at room temperature, it gave a median 0.8 of the measured value, and 0.65 to 1.1 for eight in ten. About a quarter of those were measured as diffusivities, which we multiplied by our own heat capacities. For 19 oxide and nitride films the median was 0.8 too, but that range was 0.5 to 1.6, and it predicted the changes between one laboratory's films no better than assuming none. In–Zn and In–Ga–Zn oxides read 0.45 to 0.75, and no oxide of Hf or Zr could be checked. Other temperatures are nearly unchecked, and the cold values can be much lower still, as Si₃N₄'s was at 100 K.", "numerical_tests": "In tests on three to fourteen oxide cells each, other k-points, a higher cutoff or HSE06 moved the value at 300 K by under 2%. Twice the atoms moved Al₂O₃'s by 2%, and SiO₂'s by −1 ± 8%. VASP's force constants, with our own sum, agreed within 3% in two cells.", "cautions": ["Some of these results are doubtful; see the notes after them."], "at_300_k_w_per_m_k": 0.651, "its_standard_error_over_the_cells": 0.02, "by_cell_at_300_k_w_per_m_k": {"1": 0.579, "2": 0.677, "3": 0.636, "4": 0.689, "5": 0.686, "6": 0.639}, "thermal_diffusivity_at_300_k_mm2_per_s": 0.329, "by_temperature_w_per_m_k": {"100 K": 0.345, "150 K": 0.462, "200 K": 0.544, "250 K": 0.605, "300 K": 0.651, "400 K": 0.715, "500 K": 0.755, "600 K": 0.782}, "notes_on_the_results": {"cautions": ["In cell 4, some interpolated modes away from Γ are imaginary, and are left out."]}}, "minimum_thermal_conductivity": {"method": "Cahill and Pohl's formula, for comparison, with the speeds of sound from Voigt's averages of VASP's r²SCAN+rVV10 elastic constants. For those a learned potential proposed how the ions follow a strain.", "known_error": "For about 75 oxides and nitrides, the value at 300 K was a median 1.0 times the measured one, and 0.7 to 1.6 for eight in ten. Such cells' Young's moduli average about a fifth under the measured ones, so the speeds are probably a tenth low.", "longitudinal_and_transverse_speeds_km_per_s": [4.52, 2.6], "at_300_k_w_per_m_k": 0.85, "at_high_temperature_w_per_m_k": 0.92}, "thermodynamics": {"method": "Our harmonic sums over the same r²SCAN+rVV10 modes of our DFT code, at constant volume.", "known_error": "They weren't checked against measurements. They leave out anharmonicity, expansion, the glass transition and the configurational entropy.", "heat_capacity_j_per_g_k": {"100 K": 0.169, "150 K": 0.255, "200 K": 0.324, "250 K": 0.379, "300 K": 0.422, "400 K": 0.484, "500 K": 0.523, "600 K": 0.548}, "vibrational_entropy_at_300_k_j_per_k_and_mole_of_atoms": 17.5, "zero_point_energy_mev_per_atom": 84.9}, "vibrations": {"method": "Our sums over the same harmonic r²SCAN+rVV10 modes and Allen–Feldman diffusivities of our DFT code, with the cells pooled. A participation ratio is 1 where all atoms share a mode's energy equally.", "known_error": "They weren't checked against measurements. In four cells of various glasses, VASP's wavenumbers agreed within about 5 cm⁻¹ (root mean square). So small a cell describes the lowest band poorly, and overstates a localised mode's participation ratio.", "columns": ["per cent of the modes", "their mean diffusivity in mm²/s", "per cent of the conductivity at 300 K", "their mean participation ratio at Γ", "per cent of the infrared intensity at Γ, by the Born charges of every cell"], "by_wavenumber_per_cm": {"0 to 100": [8.5, 0.611, 23.0, 0.25, 0.3], "100 to 200": [14.8, 0.416, 26.4, 0.38, 2.2], "200 to 300": [15.3, 0.33, 20.1, 0.41, 6.8], "300 to 400": [13.8, 0.252, 12.5, 0.37, 9.7], "400 to 500": [10.7, 0.195, 6.5, 0.3, 9.7], "500 to 600": [8.8, 0.168, 3.8, 0.23, 10.0], "600 to 700": [5.8, 0.18, 2.2, 0.17, 10.3], "700 to 800": [5.4, 0.222, 2.0, 0.17, 11.0], "800 to 900": [4.6, 0.179, 1.1, 0.14, 10.5], "900 to 1000": [5.0, 0.218, 1.1, 0.16, 14.6], "1000 to 1100": [4.9, 0.276, 1.0, 0.14, 10.5], "1100 to 1200": [2.4, 0.178, 0.2, 0.08, 4.1], "1200 to 1300": [0.3, 0.079, 0.0, 0.02, 0.4]}}, "dielectric_response": {"method": "Perturbation theory in r²SCAN+rVV10 by our DFT code, on a shifted 2×2×2 mesh, with the ions' part from the harmonic modes at Γ. One soft mode can dominate that part in a cell, so these are medians over every cell.", "known_error": "These weren't themselves checked against measurements. In 356 oxide cells both constants were a median 2% above those of a method in VASP, whose static constant erred by about 25% against measured oxides. That one was 1.6 to 1.8 times too high for five of nine films with much La or Zr, and only 0.4 to 0.6 of the four highest measured constants, those of Nb₂O₅, SrTa₂O₆, LaLuO₃ and a bismuth borate.", "electronic_dielectric_constant": 3.28, "static_dielectric_constant": 10.1, "mean_born_charges_e": {"O": -2.08, "Si": 3.67, "Ta": 5.38, "Zr": 4.91}}, "run_times": ["r²SCAN+rVV10 relaxation, perturbation theory with a field and Allen–Feldman sums in our DFT code, 6 runs (98 to 101 atoms): 465 to 704 s each on 16 vCPUs (AMD EPYC, Intel Xeon)."]}